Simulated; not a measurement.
{"formula": "C6H15BrN3NaO3", "space_group": "P31c", "property": "band gap under pressure", "method": {"name": "r²SCAN+rVV10, from cells of slightly less and more volume with the shape and atoms relaxed, at 0 K", "program": "dft", "known_error": "In our tests of r²SCAN on nine mostly stiff crystals without moments, the gap's dE/d ln V was on average 1.0 eV from the measured one and its dE/dP 7 meV per GPa, though a soft crystal's error per GPa can be many times that."}, "notes": ["The remaining notes are on the crystal's structure and ground state.", "The gap in r²SCAN+rVV10 is typically 20 to 30% too narrow, by our tests."], "structure": {"cell": {"a": 7.984, "c": 8.732}, "sites": [["Na", "2b", "1/3", "2/3", -0.0035], ["C", "6c", 0.1402, 0.4986, 0.4018], ["C", "6c", 0.1619, 0.6909, 0.3509], ["O", "6c", 0.1317, 0.6867, 0.1893], ["N", "6c", 0.0505, 0.3904, 0.8583], ["H", "6c", 0.0565, 0.2695, 0.886], ["H", "6c", 0.0601, 0.4, 0.7422], ["H", "6c", 0.0493, 0.708, 0.4087], ["H", "6c", 0.0913, 0.781, 0.166], ["H", "6c", 0.1461, 0.5043, 0.5274], ["Br", "2a", 0, 0, 0.1014]], "relaxed_in": "r²SCAN+rVV10", "starting_structure": "a measured one from the Crystallography Open Database"}, "values": {"gap_slope_with_pressure_meV_per_GPa": 110, "gap_slope_with_log_volume_eV": -2.53, "least_direct_gap_slope_with_log_volume_eV": -2.62, "hydrostatic_bulk_modulus_GPa": 23.1}, "ground_state": {"method": "r²SCAN+rVV10", "program": "dft", "energy_above_hull_meV_per_atom": 130, "band_gap_eV": 4.75, "magnetic_order": "none"}, "notes_on_the_results": {"notes": ["With 2% less and more volume (steps of 0.02 in ln V), and the shape and atoms relaxed, the pressure changes by +0.49 and −0.43 GPa, which is a bulk modulus of 23.1 GPa. Each 1% of volume changes a by 0.27% and c by 0.46%.", "The r²SCAN+rVV10 gap changes by +52 meV when squeezed and by −49 meV when stretched, so dE/d ln V is −2.53 eV and dE/dP is 109.5 meV per GPa.", "The least direct gap changes by +54 meV when squeezed and by −51 meV when stretched, so its dE/d ln V is −2.62 eV and its dE/dP is 113.5 meV per GPa."]}, "run_times": {"this_property": ["r²SCAN+rVV10 relaxation in a fixed cell, 5 runs (58 atoms, 96 k-points): from 20 s (1 step) to 50 s (7 steps) on 16 vCPUs (AMD EPYC), summing to 2.9 min.", "r²SCAN+rVV10 single point with band energies, 3 runs (58 atoms, 3×3×3 k-mesh, bands at 13 k-points): 9 to 13 s each on 16 vCPUs (AMD EPYC), summing to 35 s.", "Together these used 55 vCPU-minutes."]}}